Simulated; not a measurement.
{"formula": "Ba4PtO6", "space_group": "R-3c", "property": "a calculation that gave no result", "of": {"calculation": "a search for hops in a learned potential", "settings": {"ion": "O", "by": "interstitial"}}, "method": {"name": "a search for hops in a learned potential, for the crystal as relaxed in r²SCAN", "program": "UPET 0.3.1, and the DFT code"}, "notes": ["The remaining notes are on the crystal's structure and ground state.", "In our tests on compounds of Rh, Ir, Pd, Pt or Au with oxygen or a halogen, the gap in r²SCAN was typically 30 to 50% narrower than HSE06's, which may itself be too wide."], "structure": {"cell": {"a": 10.244, "c": 12.706}, "sites": [["Ba", "6a", 0, 0, 0.25], ["Ba", "18e", 0.3689, 0, 0.25], ["Pt", "6b", 0, 0, 0], ["O", "36f", 0.0217, 0.1769, 0.4057]], "relaxed_in": "r²SCAN", "starting_structure": "a measured one from the Crystallography Open Database"}, "ground_state": {"method": "r²SCAN", "program": "dft", "energy_above_hull_meV_per_atom": 0, "magnetic_order": "none"}, "notes_on_the_results": {"notes": ["No barrier is given for interstitial O, since the search in the learned potential failed to reach the saddle of a hop that may decide the barrier, and a second search, in PET-OMat, gave no sound path either. So DFT had no sound path to calculate. The search ran in the learned potential PET-MAD, in a supercell of 66 atoms that repeats every 10.2 Å, with the crystal's lattice held. The interstitial and its saddles were then relaxed again in a cell of 198 atoms (16.3 Å), whose energies are given. The potential has no notion of charge. The interstitial can rest in several forms. Form A is at (0.28, 0.11, 0.12), with 1 O at 1.45 Å. Form B, which is 0.26 eV lower, is at (0.45, 0.12, 0.08), with 3 Ba at 2.28 to 2.34 Å and 6 O at 2.78 to 3.08 Å. Form C, which is 0.48 eV higher, is at (0.05, 0.22, 0.15), with 1 O at 1.42 Å. Energies are counted from the interstitial's lowest form. The interstitial's lowest hops are one from form A to form C, in which 2 atoms move together, by 1.04 and 1.02 Å, with its saddle at 1.52 eV; one from form A to form C, in which 2 atoms move, but not in step, by 4.24 and 1.04 Å, at 1.52 eV; one from form C to form C, in which 2 atoms move together, by 3.03 and 1.04 Å, at 1.53 eV; one from form B to form C, in which 2 atoms move together, by 2.66 and 1.04 Å, at 1.53 eV; one from form A to form A, in which 2 atoms move together, by 4.16 and 1.02 Å, at 1.54 eV. Of 69 candidate hops, 21 were followed to a saddle. The search dropped 14 of the 69 beforehand, for lying over about 5 eV halfway or for sliding to another resting place. As the potential relaxes them, without DFT, the hops that it followed to a saddle cross the crystal along ⟨−1 1 1⟩ at 1.52 eV, which is at best an upper limit. That figure doesn't count as a value. Halfway along, and roughly relaxed by the potential in the smaller cell, one hop whose saddle wasn't reached lies at 0.61 eV. The search broke down there, so that is no result. Its band had its highest image at 1.30 eV when given up, which is no result either. The search was then repeated with PET-OMat as the potential. As the potential relaxes them, without DFT, the hops that it followed to a saddle cross the crystal in all three directions at 1.41 eV, which is at best an upper limit. That figure doesn't count as a value. Halfway along, and roughly relaxed by the potential in the smaller cell, 3 hops whose saddles weren't reached lie at 0.02 eV (though its saddle is probably over 0.57), 0.67 eV and 0.73 eV. The search broke down there, so that is no result. Their bands had their highest images at 3.16 eV, 1.50 eV and 17.11 eV when given up, which is no result either. Every barrier, place, length and energy here, but the perfect crystal's, comes from structures that the learned potential relaxed and DFT didn't. Fixed settings of the search for hops, unless a run says otherwise: BFGS relaxes the defect's forms to 0.015 eV/Å or for 150 steps, whichever comes first. Each hop is first relaxed halfway along, in up to 5 of the roomiest ways past the atoms in between. Only hops that may bear on a barrier, and a few more, get a band, by one of those ways. Another way gets one only if its middle lies below that band's top, so a lower way can be missed. A band starts with 5 to 9 images between its ends, and has springs of 1 eV/Å² and the improved tangent. FIRE moves it to 0.3 eV/Å or for 25 steps, and then, with its top image climbing and looser limits for the others, to 0.04 eV/Å or for 80 steps. A band that passes a resting place is split there. A top image that hasn't settled is then moved on its own, by BFGS. A hop is given up if its ends relax to other places, if over 0.12 eV/Å is left on its top image, or if an atom jumps over 2.2 Å between images. In a larger cell BFGS relaxes each form and saddle to 0.01 eV/Å or for 110 steps, with a saddle kept from moving along its unstable mode, or along its band if none is found. It counts as lost there if its fastest atom's distance to one of its 4 nearest neighbours changes by over 0.3 Å. Any band still running 120 minutes into the search is stopped, and so is any relaxation at 180 minutes. Fixed settings of the denser bands in PET-MAD: up to 12 hops that still have no saddle, and may decide the easiest path or the barrier that was asked for, get such bands from two starts, and keep the lower. Those have 7 to 35 images between their ends, whatever number the run has set, and springs of 5 eV/Å². FIRE moves them whole for up to 250 steps, and only then do their top images climb, by BFGS. They are given up 220 minutes into the search, and in this potential the search's other two limits on time are 180 minutes longer than usual. Within one search, any second potential only recalculates the energies, with no atom moved, and its figures aren't given here."]}, "run_times": {"this_calculation": ["The learned potential PET-MAD, relaxations and nudged elastic bands for an interstitial's hops, then single points of the smaller cell in PET-OMat (67 atoms, at least 21 paths, minima and saddles relaxed again with 199 atoms): 4.5 h on 16 vCPUs (AMD EPYC).", "The learned potential PET-OMat, relaxations and nudged elastic bands for an interstitial's hops, then single points of the smaller cell in PET-MAD (67 atoms, at least 27 paths, minima and saddles relaxed again with 199 atoms): 4.1 h on 16 vCPUs (AMD EPYC).", "Together these used 138 vCPU-hours."]}}